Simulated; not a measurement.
{"formula": "InVI2F", "space_group": "P4/mmm", "property": "magnetic ground state among collinear orders", "method": {"name": "r²SCAN+U+rVV10 (U = 1 eV on V)", "program": "dft", "known_error": "On oxides and halides with a U in our tests, it told rightly whether a magnet has a net moment or is an antiferromagnet in 158 of 184, missed measured ordered moments by 0.3 μB on average, and gave an order to 10 of 11 that really have none. Its competing phases and elements may have used any of our builds. Put on one zero, their energies agreed within 0.13 meV per atom in nine of ten, but about one magnetic run in fifty ended in another state."}, "notes": ["The moments are spins alone, and a site's is that within a sphere whose radius is about 0.4 of its atom's shortest bond.", "The values with spin–orbit coupling rest on a further run, with no atom moved and the spins started along c. All the others leave it out.", "In our tests on five chlorides and bromides, the gap in r²SCAN with a U was up to 1.5 eV too narrow. We have tested no fluoride, whose gap may be several eV too narrow."], "caution": "Some of these results are doubtful; see the notes after them.", "values": {"magnetic_order": "antiferromagnetic", "kind_of_order_is_decided_in_this_method": true, "net_moment_μB_per_formula_unit": 0.0, "site_moments_μB": {"V": [2.19, -2.19]}, "with_spin_orbit": {"sizes_of_spin_moments_μB": {"V": 2.19}}, "without_it_on_the_same_k_points": {"sizes_of_spin_moments_μB": {"V": 2.19}}, "list_of_orders": [{"order": "the ground state's order (spins opposed in all of the V–V pairs at 4.07 Å and all at 5.79 Å)", "energy_meV_per_magnetic_atom": -30}, {"order": "spins opposed in all of the V–V pairs at 4.07 Å and half at 5.79 Å", "energy_meV_per_magnetic_atom": -22}, {"order": "spins opposed in none of the V–V pairs at 4.07 Å and all at 5.79 Å", "energy_meV_per_magnetic_atom": -15.7}, {"order": "spins opposed in all of the V–V pairs at 4.07 Å and none at 5.79 Å", "energy_meV_per_magnetic_atom": -14.5}, {"order": "parallel spins", "energy_meV_per_magnetic_atom": 0}]}, "structure": {"cell": {"a": 5.788, "c": 4.067}, "sites": [["In", "1a", 0, 0, 0], ["V", "1d", 0.5, 0.5, 0.5], ["I", "2e", 0, 0.5, 0.5], ["F", "1c", 0.5, 0.5, 0]], "relaxed_in": "r²SCAN+U+rVV10 (U = 1 eV on V)", "starting_structure": "a calculated one from the Alexandria database"}, "ground_state": {"method": "r²SCAN+U+rVV10", "program": "dft", "energy_above_hull_meV_per_atom": 131}, "notes_on_the_results": {"notes": ["By their coarse meshes of k-points, the list's energies can be several meV off.", "Spins are opposed in all of the V–V pairs at 4.07 Å and in all at 5.79 Å. The spins form alternating (111) layers, 2.9 Å apart. The pairs that I or F bridges at over 140° are V–F–V at 4.07 Å (180°), all opposed; and V–I–V at 5.79 Å (180°), all opposed.", "This is the lowest state found from seven collinear starts. The list's distances and energies, per V, are from rougher runs with fewer k-points, on the structure relaxed from parallel spins. With the two compared states relaxed and with the full k-points, this state lies 30 meV per V below parallel spins. The list leaves out further states, from −8.0 up."]}}